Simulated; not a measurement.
{"formula": "RbAg2CuSe2", "space_group": "Pnnm", "property": "effective masses", "method": {"name": "r²SCAN+rVV10 without spin–orbit coupling or phonons, as the bare bands' conductivity masses, averaged over each edge's carriers at 300 K", "program": "The DFT code and BoltzTraP2 26.3.1", "known_error": "In our tests against HSE06 with spin–orbit coupling, r²SCAN's mean masses were 8% off for the electrons of 12 semiconductors and 13% off for the holes of nine, which were mostly too light."}, "notes": ["A carrier's mass is the harmonic mean over directions.", "The distance to the next band is the least at one k-point, among the states within 0.1 eV of the edge.", "Coordinates of k are in the reciprocal axes of the conventional cell.", "The remaining notes are on the crystal's structure and ground state.", "r²SCAN+rVV10 puts Cu's and Ag's filled d levels too high, so such a compound's gap is typically 0.6 to 1.1 eV too narrow, and can close."], "structure": {"cell": {"a": 7.193, "b": 9.275, "c": 4.572}, "sites": [["Rb", "2a", 0, 0, 0], ["Ag", "4g", 0.4639, 0.1588, 0], ["Cu", "2c", 0, 0.5, 0], ["Se", "4g", 0.2186, 0.6758, 0]], "relaxed_in": "r²SCAN+rVV10", "starting_structure": "a calculated one from the Alexandria database"}, "values": {"electron_mass_mₑ": 0.7, "electron_masses_by_direction_mₑ": {"along c": 0.36, "along b": 0.87, "along a": 2.8}, "electron_density_of_states_mass_mₑ": 3.1, "effective_density_of_conduction_states_at_300_K_per_cm3": 1.4e+20, "conduction_bottom_at": "zone-boundary point k = (0, 0.5, 0.5)", "distance_to_the_next_conduction_band_eV": 0.0, "hole_mass_mₑ": 0.71, "hole_masses_by_direction_mₑ": {"along c": 0.29, "along a": 2.5, "along b": 2.6}, "hole_density_of_states_mass_mₑ": 1.3, "effective_density_of_valence_states_at_300_K_per_cm3": 3.8e+19, "valence_top_at": "Γ", "distance_to_the_next_valence_band_eV": 0.18}, "ground_state": {"method": "r²SCAN+rVV10", "program": "dft", "energy_above_hull_meV_per_atom": 73, "magnetic_order": "none"}, "notes_on_the_results": {"notes": ["Two bands meet at the conduction bottom, to within 5 meV."]}, "run_times": {"this_property": ["r²SCAN+rVV10 single point with band energies, 6 runs (12 atoms, 90 k-points): from 11 s (bands at 40 k-points) to 28 s (bands at 247 k-points) on 16 vCPUs (Intel Xeon), summing to 2.1 min.", "r²SCAN+rVV10 single point with band energies (12 atoms, 90 k-points, bands at 1 k-point): 24 s on 4 vCPUs (Intel Xeon).", "BoltzTraP2, band interpolation and Boltzmann transport (12 atoms, 4 bands, 722 irreducible k-points): 18 s on 4 vCPUs (AMD EPYC).", "Together these used 36 vCPU-minutes."]}}